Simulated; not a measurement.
{"formula": "Ca5Pt2Sb", "space_group": "I4/mcm", "property": "optical response and colour of a metal", "method": {"name": "r²SCAN", "program": "dft", "known_error": "In our tests on 21 metals, its reflectance near 633 nm missed the measured one by 4 percentage points in the median, but by 19 to 28 in copper, TiN and AuAl₂, and in an earlier test by 38 in VN."}, "notes": ["The spectrum is that of independent particles, without local fields or spin–orbit coupling. The free electrons' damping isn't calculated, but taken as 0.1 eV. The transitions between bands are smeared by 0.1 eV, and their lifetimes, which would smooth peaks and dips, are left out.", "A reflectance is a flat surface's at normal incidence, and the colour is that of its mirror reflection in daylight. They and ε are means over polarisations. The film is free-standing and has that mean ε, and the sunlight is AM1.5G. The sphere is far smaller than the wavelength, and a value for a range is a mean over photon energy. The dip is the lowest clear local minimum from 390 to 750 nm, and its place is only rough.", "The lowest plasmon is taken as the first energy at which ε₁ rises through zero with an ε₂ under 2, or under 5 if that zero is sharp. The strongest peak of energy loss can lie far higher. Over 8 eV ε₁ often grazes zero, so the plasmon can be many eV wide, and another zero could have counted. Its energy hasn't been tested against measurement."], "values": {"unscreened_plasma_energy_of_free_electrons_eV": 2.25, "least_unscreened_plasma_energy_over_polarisations_eV": 1.75, "polarisation_of_plasmon_and_onset": "across c", "lowest_plasmon_eV": 11.09, "interband_onset_eV": null, "reflectance_percent": {"450 nm": 38, "550 nm": 33, "633 nm": 36, "650 nm": 35}, "permittivity_at_633_nm": {"ε1": 3.2, "ε2": 9.2}, "dip_in_reflectance": {"wavelength_nm": 540, "reflectance_percent": 33}, "interband_ε2": {"0.5 eV": 39, "0.75 eV": 35, "1 eV": 18, "1.25 eV": 12, "1.5 eV": 8.3, "2 eV": 9.2, "3 eV": 9.1, "5 eV": 5.2}, "colour_CIELAB": {"L*": 65, "a*": 3, "b*": -4, "C*": 5}, "sunlight_absorbed_by_an_opaque_piece_percent": 56, "daylight_through_a_10_nm_film_percent": 45, "width_of_hyperbolic_range_eV": 0.0, "absorption_of_a_small_sphere_in_water_um2_per_um3": {"400 to 700 nm": 19, "700 to 1350 nm": 12}, "mean_interband_ε2_from_800_to_2500_nm": 21}, "structure": {"cell": {"a": 7.78, "c": 14.546}, "sites": [["Ca", "4c", 0, 0, 0], ["Ca", "16l", 0.1716, 0.6716, 0.134], ["Pt", "8h", 0.3764, 0.8764, 0], ["Sb", "4a", 0, 0, 0.25]], "relaxed_in": "r²SCAN", "starting_structure": "a calculated one, made by putting other elements into a structure from the Materials Project or the Crystallography Open Database and relaxing it with the learned potential PET-OMat"}, "ground_state": {"method": "r²SCAN", "program": "dft", "energy_above_hull_meV_per_atom": 12, "magnetic_order": "none"}, "notes_on_the_results": {"notes": ["The free electrons' plasma energy is 2.25 eV (2.5 across c and 1.7 along c). The plasmon is given for light polarised across c, where the crystal conducts best. That polarisation's ε₁ first rises through zero at 1.49 eV, but with an ε₂ of 8.5 that is too damped to count as a plasmon. The lowest zero that is sharp, or has little loss, is the plasmon at 11.09 eV.", "For light polarised across c, the ε₂ of the transitions between bands is already over 1 at 0.3 eV, the lowest energy that is looked at, so no onset is given. A clear window, in which it stays under 1 just above the plasmon, is looked for only where the plasmon lies under 5 eV.", "At 633 nm, by axis, ε is 2.5 + 11i across c and 4.7 + 6.5i along c. Depending on the polarisation, it reflects 39% across c and 28% along c, a contrast of 11 points.", "Between 0.5 and 5 eV, a small sphere of it in water absorbs with its most prominent peak at 1.48 eV, where its cross-section for each volume is 17 μm² per μm³ and ε is −1.1 + 8.6i for the polarisation that absorbs most. By 5 eV that cross-section has risen further, to 85. The sphere's plasmon needs ε₁ near −3.5 and a small ε₂.", "From 3.84 eV to 4.34 eV, ε₁ is negative for one polarisation and positive for another, and that is the widest of several such stretches. But to count as hyperbolic it has to be larger in size than ε₂ in both, and no such range is 0.05 eV wide. Within that stretch it comes nearest at 4.20 eV, where ε is −1.2 + 7.7i across c and 1.2 + 8.4i along c."]}, "run_times": {"this_property": ["r²SCAN single point with independent-particle optics (16 atoms, 147 k-points, 292 bands, k·p interpolation between the k-points): 3.5 min on 4 vCPUs (AMD EPYC)."]}}